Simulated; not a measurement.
{"formula": "ZnSiSb2", "space_group": "I-42d", "property": "vacancy", "of": {"defect": "Si vacancy", "ends_as": "Sb on Si's site beside a vacancy of Sb", "charge": 0}, "method": {"name": "r²SCAN+rVV10 supercell, relaxed in a fixed cell", "program": "dft", "known_error": "In 25 pure metals the vacancy's energy was 0.3 eV from the measured one on average and up to 1.1 eV off, and five vacancies other than O's in compounds with a gap were 0.2 to 1.1 eV too low; no alloy or metallic compound was checked, and of magnetic compounds only two oxides, whose O vacancies were 0.3 and 0.9 eV too high."}, "notes": ["It is in a supercell of 64 atoms that repeats every 12.1 Å.", "Only the neutral defect was calculated, though in a crystal with a gap a charged one may cost less.", "The values leave out spin–orbit coupling.", "The remaining notes are on the crystal's structure and ground state.", "Without spin–orbit coupling, a narrow gap in r²SCAN+rVV10 of a compound of Sb, Te, Hg or Tl can be too wide as well as too narrow.", "With spin–orbit coupling a gap in r²SCAN+rVV10 is usually too narrow, so it needn't be nearer the real one than the gap without."], "caution": "Some of these results are doubtful; see the notes after them.", "structure": {"cell": {"a": 6.038, "c": 11.898}, "sites": [["Zn", "4a", 0, 0, 0], ["Si", "4b", 0, 0, 0.5], ["Sb", "8d", 0.2541, 0.25, 0.125]], "relaxed_in": "r²SCAN+rVV10", "starting_structure": "a calculated one from the Alexandria database"}, "values": {"formation_energy_with_its_atom_put_in_its_element_eV": 1.77, "element_as": "Si (space group Fd-3m)", "change_of_net_moment_muB": 0.0}, "ground_state": {"method": "r²SCAN+rVV10", "program": "dft", "energy_above_hull_meV_per_atom": 40, "magnetic_order": "none"}, "notes_on_the_results": {"notes": ["With no atom moved, it would take 2.30 eV in a run without spin, and perhaps far less with spin.", "Relaxing moves the nearest atoms: 4 Sb by between 2.04 Å inwards and 0.11 Å outwards. One Sb atom moves into the empty site and leaves its own, so the defect is an antisite beside a vacancy of Sb. The distances that shorten by 0.4 Å or more, to under 3.6 Å, are 3 Sb–Sb from 4.23 to 2.85 Å.", "The crystal's gap in r²SCAN+rVV10 is 0.83 eV, and the vacancy leaves no level deep in it, and no free electrons or holes.", "A learned potential (PET-OMat) gave DFT its first guess, and found no other low minimum by pushing the atoms around this vacancy. Five further starting structures for DFT had a new bond or two between the vacancy's anions, or one anion moved into the empty site. One of the second kind gave the lowest form. Also relaxed: the same site from its first guess, 0.03 eV higher (its largest move is Sb's 0.40 Å and its shortest new contact is Sb–Sb at 3.46 Å).", "The crystal lies above a mixture that has elemental Si, so Si's chemical potential in it may be above the element's, which would raise the energy by as much."]}, "run_times": {"this_property": ["The learned potential PET-OMat, relaxations of a supercell with a vacancy (63 atoms, 1 defect position): 26 s on 16 vCPUs (AMD EPYC).", "r²SCAN+rVV10 relaxation in a fixed cell, 8 runs (9 k-points): from 47 s (63 atoms, 7 steps) to 2.4 min (63 atoms, 8 steps) on 16 vCPUs, summing to 13 min.", "r²SCAN+rVV10 single point, 17 runs (63 atoms): from 25 s (9 k-points) to 4.1 min (9 k-points, spin-polarised) on 16 vCPUs, summing to 32 min.", "r²SCAN+rVV10 single point (8 atoms, 72 k-points): 8 s on 4 vCPUs (Intel Xeon).", "Together these used 12 vCPU-hours.", "Its runs, timed or not, include those on the perfect crystal, but not any shared ones behind its element's energy."]}}